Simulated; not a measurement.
{"formula": "HgIn2Se4", "space_group": "I-4", "property": "an insulator's quasiparticle gap, with spin–orbit coupling", "method": {"name": "G₀W₀ with spin–orbit coupling, starting from the crystal as relaxed in r²SCAN+rVV10", "program": "dft", "run_in": "G₀W₀ with spin–orbit coupling", "as_run": ["G₀W₀ from r²SCAN, by the DFT code, on the structure that r²SCAN+rVV10 relaxed in the DFT code, with the screening's full dependence on frequency and without phonons. Each band edge is then moved as spin–orbit coupling moves it in r²SCAN."], "by_quantity": ["band gap, least direct gap: G₀W₀ from r²SCAN, plus r²SCAN's shift by spin–orbit coupling"], "in_general": "One step of many-body perturbation theory corrects the band edges, usually r²SCAN's. With elements beyond Ni, each then moves as spin–orbit coupling moves it in r²SCAN. Excitons and phonons are left out. On 23 heavy-atom crystals it missed measured gaps by 0.2 eV on average and 0.9 at worst, mostly too wide. Beyond those, CsF's was 0.8 too narrow. Copper's filled d levels make gaps about 1 eV too narrow, probably partly because our basis is incomplete. The DFT code calculates the quasiparticle levels, and r²SCAN's with and without the coupling. Our own scripts extrapolate the first in plane waves and k-points, interpolate them onto the crystal's denser bands, and add the coupling's effect.", "caveats": ["No parameter was fitted to measurement, but r²SCAN is G₀W₀'s usual start here because it came nearest to measured gaps in tests, which may have included this crystal."]}, "notes": ["G₀W₀ from r²SCAN, by the DFT code, on the structure that r²SCAN+rVV10 relaxed in the DFT code, with the screening's full dependence on frequency and without phonons. Each band edge is then moved as spin–orbit coupling moves it in r²SCAN."], "values": {"band_gap_by_G₀W₀_plus_r²SCAN's_shift_by_spin–orbit_coupling_in_eV": 1.52, "least_direct_gap_by_G₀W₀_plus_r²SCAN's_shift_by_spin–orbit_coupling_in_eV": 1.52, "excess_of_the_least_direct_gap_over_the_band_gap_by_G₀W₀_plus_r²SCAN's_shift_by_spin–orbit_coupling_in_eV": 0}, "structure": {"cell": {"a": 5.877, "c": 11.575}, "sites": [["Hg", "2a", 0, 0, 0], ["In", "2b", 0, 0, 0.5], ["In", "2c", 0, 0.5, 0.25], ["Se", "8g", 0.2217, 0.2674, 0.639]], "relaxed_in": "r²SCAN+rVV10", "starting_structure": "a measured one from the Crystallography Open Database"}, "notes_on_the_results": {"notes": ["Band gap in G₀W₀, with spin–orbit coupling: 1.52 eV, direct, at Γ. Without the coupling the band gap is 1.64 eV. The steps and the error that follow are of that gap.", "In r²SCAN without rVV10, G₀W₀'s two edge states lie 1.04 eV apart. With bare exact exchange in place of r²SCAN's exchange and correlation they would lie 6.2 eV apart, so screening takes back 4.6 eV. The quasiparticles' weights Z are 0.75 at the top and 0.78 at the bottom.", "Convergence: 64 k-points, with the screening and the empty bands cut off at 100 eV, give an unconverged 1.52 eV. Extrapolating the mesh, from 32 and 64 points, changes that by +0.04 eV. Extrapolating the basis, by runs with harder PAW files and cutoffs of up to 260 eV on a coarser mesh, and by a remainder that is fitted to higher cutoffs in small cells, changes it by +0.07 eV. The numerical error is about ±0.06 eV, mostly from the basis."], "on_the_method": {"caveats": ["The numerical error is about ±0.06 eV, mostly from the basis."], "uncertainty_of_the_calculation": {"band gap": "0.06 eV"}}}, "run_times": {"this_calculation": ["G₀W₀@r²SCAN quasiparticle energies with their ground state, 4 runs (7 atoms): from 26 s (4 k-points, 509 bands, 100 eV screening cutoff) to 1.8 min (32 k-points, 509 bands, 100 eV screening cutoff) on 4 vCPUs (Intel Xeon), summing to 3.9 min.", "G₀W₀@r²SCAN quasiparticle energies with their ground state, 2 runs (7 atoms): 16 s (4 k-points, 1,966 bands, 260 eV screening cutoff) and 24 s (4×4×4 k-mesh, 509 bands, 100 eV screening cutoff) on 16 vCPUs (AMD EPYC).", "r²SCAN+rVV10 single point with band energies (7 atoms, 128 k-points, bands at 11 k-points): 31 s on 4 vCPUs (Intel Xeon).", "r²SCAN single point, 2 runs (7 atoms): 7 s (4×4×4 k-mesh) and 12 s (200 k-points) on 4 vCPUs (Intel Xeon).", "r²SCAN single point with band energies, 2 runs (7 atoms, 4×4×4 k-mesh): 7 s (bands at 3 k-points) and 15 s (bands at 62 k-points) on 4 vCPUs (Intel Xeon).", "r²SCAN+SOC single point with band energies (7 atoms, 4×4×4 k-mesh, with a search for the band edges over many further k-points): 8 s on 16 vCPUs (AMD EPYC).", "Together these used 33 vCPU-minutes."]}}